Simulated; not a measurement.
{"formula": "Sn2BiSb2", "space_group": "R-3m", "property": "orbital make-up of the electronic states", "method": {"name": "r²SCAN+rVV10, with Löwdin's projections of the states", "program": "our DFT code", "known_error": "In our tests on 61 crystals, our DFT code and VASP agreed within 0.05 eV on a centre and 1 point on a share nine times in ten, but another choice of orbitals often changes a share by 10 to 60% of itself, and typically moves a centre by 0.1 eV, or by 0.3 for an early metal's d and 0.7 for a metal's p."}, "notes": ["Our DFT code projects the states on free atoms' orbitals, made orthogonal by Löwdin's method, and our own script averages over energy, so counts and shares are approximate.", "A shell's centre is the mean energy of the middle 80% of its filled states, over all its element's atoms, and its marks are the means around their 10% and 90% points. Its count includes its share of the bonds, so a formally empty shell has one too.", "Energies are from the Fermi level, and states are counted down to −17 eV. A shell may have gaps between its marks, so its centre is a mean and needn't be a level. Weight in a distant band can pull a mark far out, and the centre too.", "Densities of states are of both spins, and are converged to about 5%, except beside narrow peaks and in dips. Those at the Fermi level are averaged over about 0.1 eV, so beside a steep edge they take in its tail.", "The rest of the states lies in shells that aren't named, such as most elements' outer s, or in no orbital, as between the atoms.", "These states are calculated without spin–orbit coupling, which would split Bi 6p, Sb 5p and Sn 5p."], "structure": {"cell": {"a": 4.332, "c": 27.386}, "sites": [["Sn", "6c", 0, 0, 0.2009], ["Bi", "3a", 0, 0, 0], ["Sb", "6c", 0, 0, 0.4044]], "relaxed_in": "r²SCAN+rVV10", "starting_structure": "a calculated one from the Alexandria database"}, "values": {"filled_shells": {"Sn 5s": {"electrons_per_atom": 1.6, "centre_eV": -7.0, "lower_mark_eV": -10.3, "upper_mark_eV": -2.3}, "Sn 5p": {"electrons_per_atom": 2.4, "centre_eV": -3.33, "lower_mark_eV": null, "upper_mark_eV": -0.6}, "Bi 6s": {"electrons_per_atom": 1.9, "centre_eV": -11.02, "lower_mark_eV": -12.7, "upper_mark_eV": -5.4}, "Bi 6p": {"electrons_per_atom": 2.9, "centre_eV": -3.15, "lower_mark_eV": -8.0, "upper_mark_eV": -0.6}, "Sb 5s": {"electrons_per_atom": 1.7, "centre_eV": -9.22, "lower_mark_eV": -11.6, "upper_mark_eV": -4.5}, "Sb 5p": {"electrons_per_atom": 3.3, "centre_eV": -2.95, "lower_mark_eV": -7.4, "upper_mark_eV": -0.9}}, "states_at_the_fermi_level_per_eV_per_atom": 0.45, "mean_states_per_eV_per_atom_in_ranges_from_the_fermi_level": {"−1.5 to 0 eV": 0.5, "−0.3 to 0 eV": 0.49, "0 to 0.3 eV": 0.42, "0 to 1.5 eV": 0.48}, "shares_at_the_fermi_level_percent": {"Sn 5p": 39, "Bi 6p": 27, "Sb 5p": 20, "Sn 5s": 6, "Sb 5s": 6, "Bi 6s": 1, "the rest": 3}, "states_at_the_fermi_level_per_eV_per_atom_of_its_element": {"Sn 5s": 0.063, "Sn 5p": 0.44, "Bi 6s": 0.017, "Bi 6p": 0.61, "Sb 5s": 0.063, "Sb 5p": 0.23}}, "ground_state": {"method": "r²SCAN+rVV10", "program": "our DFT code", "energy_above_hull_meV_per_atom": 44, "magnetic_order": "none"}, "notes_on_the_results": {"notes": ["Part of Sn 5p lies far down, among the s bands, which pull its lower mark down to −9.0 eV, so that isn't given as a value.", "Within 1.5 eV of the Fermi level the density of states, per eV and atom and averaged over about 0.1 eV, is highest (0.62) at −1.35 eV. Within 1.5 eV of the Fermi level it is lowest (0.38) at −0.50 eV."]}, "run_times": {"this_property": ["Our DFT code, r²SCAN+rVV10 single point with density of states (5 atoms, 10×10×10 k-mesh, 18×18×18 k-mesh for the density of states): 25 s on 16 vCPUs (AMD EPYC)."]}}